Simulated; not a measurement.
{"formula": "SrAcCoO4", "space_group": "Ama2", "property": "magnetic ground state among collinear orders", "method": {"name": "r²SCAN+U (U = 2.3 eV on Co)", "program": "dft", "known_error": "On oxides and halides with a U in our tests, it told rightly whether a magnet has a net moment or is an antiferromagnet in 158 of 184, missed measured ordered moments by 0.3 μB on average, and gave an order to 10 of 11 that really have none."}, "notes": ["The moments are spins alone, and a site's is that within a sphere whose radius is about 0.4 of its atom's shortest bond.", "A label such as O1 counts that element's sites, in the structure's order.", "The values with spin–orbit coupling rest on a further run, with no atom moved and the spins started along c. All the others leave it out.", "The polarisation is averaged over about 0.1 eV.", "With a U, an order of the d orbitals can distort a crystal far more than it really does."], "caution": "Some of these results are doubtful; see the notes after them.", "values": {"magnetic_order": "ferromagnetic", "kind_of_order_is_decided_in_this_method": true, "net_moment_μB_per_formula_unit": 2.0, "magnetisation_T": 0.24, "site_moments_μB": {"Co": 2.02, "O1": -0.04, "O2": -0.06, "O3": -0.04}, "spin_polarisation_at_fermi_level_percent": 100, "whole_band_gap_of_the_insulating_spin_eV": 2.56, "with_spin_orbit": {"sizes_of_spin_moments_μB": {"Co": 2.02}, "net_spin_moment_μB_per_formula_unit": 2.0}, "without_it_on_the_same_k_points": {"sizes_of_spin_moments_μB": {"Co": 2.02}, "net_spin_moment_μB_per_formula_unit": 2.0}, "list_of_orders": [{"order": "parallel spins", "energy_meV_per_magnetic_atom": 0}, {"order": "spins opposed in none of the Co–Co pairs at 3.87 Å, all at 6.94 Å and all at 6.97 Å", "energy_meV_per_magnetic_atom": 4.8}, {"order": "spins opposed in 1/4 of the Co–Co pairs at 3.87 Å, 1/4 at 6.94 Å and 1/4 at 6.97 Å", "energy_meV_per_magnetic_atom": 50}, {"order": "spins opposed in half of the Co–Co pairs at 3.87 Å, all at 6.94 Å and half at 6.97 Å", "energy_meV_per_magnetic_atom": 102}, {"order": "spins opposed in all of the Co–Co pairs at 3.87 Å, all at 6.94 Å and none at 6.97 Å", "energy_meV_per_magnetic_atom": 444}]}, "structure": {"cell": {"a": 5.473, "b": 12.827, "c": 5.477}, "sites": [["Sr", "4b", 0.25, 0.1086, 0], ["Co", "4b", 0.25, 0.251, 0.4995], ["Ac", "4b", 0.25, 0.3882, 0.9959], ["O", "4b", 0.25, 0.084, 0.4959], ["O", "4b", 0.25, 0.4122, 0.5017], ["O", "8c", 0.0005, 0.2511, 0.2493]], "relaxed_in": "r²SCAN+U (U = 2.3 eV on Co)", "starting_structure": "a guess, made by putting other elements into another crystal's structure, and relaxing or resizing it with learned potentials"}, "ground_state": {"method": "r²SCAN+U", "program": "dft", "energy_above_hull_meV_per_atom": 5}, "notes_on_the_results": {"notes": ["By their coarse meshes of k-points, the list's energies can be several meV off.", "The crystal's structure is within 0.1 Å of space group Cmcm.", "The crystal's relaxation began in space group Cmcm with 14 atoms in the primitive cell, and didn't keep that symmetry.", "The crystal lies 5 meV per atom above another structure of this formula, one built by analogy with a form of SrLaCoO₄, in space group Fmm2.", "The pairs that O bridges at over 140° are Co–O–Co at 3.87 Å (179°).", "This is the lowest state found from 11 collinear starts. The list's distances and energies, per Co, are from rougher runs with fewer k-points, on the structure relaxed from parallel spins. With the two compared states relaxed and with the full k-points, the best other state lies 4.7 meV per Co higher. The list leaves out further states, from +102 up.", "The electrons with a U may settle in several states, and this is the lowest that a search found in this cell. The orbitals with a U have less symmetry than the starting structure, and the atoms were free to follow. A run that starts from free atoms' orbitals, with high parallel spins, ends instead in another metallic state. That lies 9 meV per atom above the lowest state that a search of the orbitals finds, with both on a starting guess that a learned potential had relaxed and DFT hadn't.", "It is a half-metal, with its gap in the minority spin.", "The crystal comes out as a metal with its U, which suits insulators: a U favours moments, and an order of charges or orbitals that would open a gap can be missed."]}}